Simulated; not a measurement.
{"material": "amorphous Al₇₄Y₁₆B₁₀ oxynitride with 49% N", "nominal_atomic_percent": {"Al": 33.56, "B": 4.54, "N": 26.78, "O": 27.87, "Y": 7.26}, "how_its_cells_were_made": "The learned potential PET-MAD-S 1.6 cooled 6 melts of about 97 atoms (starting temperature 3600 to 4200 K) at 99 to 110 K/ps, with its pressure corrected to DFT's, to 45% of their starting temperature, and then to 300 K in a few ps. VASP, in r²SCAN+rVV10 without spin, then relaxed each glass's atoms and volume at 0 K. Springs kept the hot anions from pairing. So fast a quench leaves more disorder than a real glass has, and the composition may really crystallise or unmix.", "cell": "Number 2 of 6. One cell's values scatter about the glass's.", "atoms_in_the_cell": {"Al": 32, "B": 5, "N": 26, "O": 27, "Y": 7}, "structure": {"method": "A learned potential's quench, last relaxed in r²SCAN+rVV10 by our DFT code.", "cubic_cell_side_angstrom": 10.418, "positions_angstrom": {"Al": [[6.44, 7.22, 5.42], [5.57, 6.71, 7.9], [9.28, 5.72, 0.09], [4.78, 3.29, 5.58], [1.26, 1.98, 5.08], [0.56, 7.77, 5.87], [4.17, 4.83, 9.28], [1.32, 3.79, 9.35], [5.22, 9.55, 9.35], [5.96, 10.34, 4.8], [7.52, 0.65, 10.23], [9.66, 2.68, 0.6], [8.54, 9.26, 4.04], [8.81, 6.64, 7.34], [5.51, 9.88, 1.91], [2.76, 3.21, 7.32], [10.35, 1.79, 7.71], [9.92, 3.89, 3.43], [8.63, 8.25, 0.44], [7.28, 7.3, 2.45], [10.3, 4.32, 6.36], [10.34, 7.53, 3.02], [7.87, 2.59, 5.55], [6.83, 4.43, 3.78], [8.02, 1.42, 2.85], [1.82, 4.29, 1.66], [5.85, 6.9, 0.42], [2.3, 9.4, 4.3], [2.15, 9.55, 10.03], [5.98, 1.37, 7.46], [3.54, 0.97, 3.64], [2.11, 5.02, 4.75]], "B": [[0.07, 9.29, 7.9], [4.32, 3.37, 2.92], [4.58, 4.56, 1.49], [3.87, 5.8, 6.65], [8.77, 5.97, 4.52]], "N": [[8.73, 1.22, 1.16], [8.23, 3.14, 3.69], [1.53, 8.43, 2.9], [9.16, 2.93, 6.84], [3.45, 4.52, 6.05], [1.71, 0.75, 3.87], [8.81, 8.5, 2.32], [1.01, 5.07, 0.18], [4.51, 5.59, 0.53], [5.55, 8.0, 1.99], [4.09, 10.06, 4.81], [9.97, 8.04, 7.42], [4.86, 6.7, 6.19], [3.12, 3.33, 9.15], [7.64, 6.64, 0.7], [0.76, 3.7, 4.78], [5.79, 0.18, 0.28], [5.39, 4.34, 2.67], [7.39, 6.23, 4.04], [7.16, 1.73, 8.78], [3.54, 3.44, 1.64], [4.1, 2.61, 4.07], [1.64, 1.76, 6.86], [6.88, 1.11, 5.9], [7.07, 8.89, 5.06], [9.14, 5.68, 5.84]], "O": [[2.56, 7.93, 0.05], [9.73, 5.76, 3.38], [3.56, 10.19, 9.2], [9.82, 8.16, 4.63], [7.17, 7.26, 7.22], [9.16, 0.48, 3.88], [6.51, 0.42, 3.1], [8.64, 4.05, 0.28], [10.12, 7.39, 0.1], [5.56, 10.02, 7.68], [1.67, 0.5, 0.54], [9.18, 5.63, 8.69], [1.5, 6.37, 5.63], [5.45, 7.79, 9.33], [0.35, 3.18, 2.01], [2.26, 5.42, 3.0], [0.11, 2.46, 9.42], [6.44, 3.86, 5.48], [8.11, 9.43, 9.65], [1.75, 9.06, 5.92], [1.12, 4.42, 7.69], [4.44, 2.16, 6.97], [1.26, 9.25, 8.57], [3.52, 6.07, 8.07], [3.92, 0.25, 2.1], [5.84, 5.04, 8.57], [9.85, 0.07, 7.64]], "Y": [[1.27, 6.79, 9.04], [3.75, 1.54, 0.28], [7.79, 9.63, 7.25], [0.35, 0.08, 2.23], [3.23, 7.26, 1.98], [3.16, 10.37, 6.96], [7.74, 3.81, 8.65]]}}, "density": {"method": "The volume that VASP's r²SCAN+rVV10 gave after the learned potential's quench.", "known_error": "It was 4% from the measured density (root mean square) in 45 oxide glasses and dense films.", "g_per_cm3": 3.43}, "thermal_conductivity": {"method": "Calculated by the harmonic theory of Allen and Feldman, in r²SCAN+rVV10 without spin, by our plane-wave PAW DFT code. That relaxed the cell's atoms again at its volume, to 0.003 eV/Å, and found its force constants by perturbation theory, at 500 eV and Γ. They were interpolated to 4×4×4 wavevectors, with the long-ranged forces of the Born charges. A mode's diffusivity sums its couplings to the others by the heat flux, and we gave that sum's delta function a Gaussian's standard deviation of 1.6 meV, which is four spacings of the lower half of the modes. The modes have Bose–Einstein statistics, and the structure is frozen at every temperature. Anharmonicity, the long free paths of sound waves, any electrons' heat and a film's interfaces are left out.", "known_error": "It usually reads low, and it failed its check on films. For about 55 bulk oxide glasses at room temperature, it gave a median 0.8 of the measured value, and 0.65 to 1.1 for eight in ten. About a quarter of those were measured as diffusivities, which we multiplied by our own heat capacities. For 19 oxide and nitride films the median was 0.8 too, but that range was 0.5 to 1.6, and it predicted the changes between one laboratory's films no better than assuming none. In–Zn and In–Ga–Zn oxides read 0.45 to 0.75, and no oxide of Hf or Zr could be checked. Other temperatures are nearly unchecked, and the cold values can be much lower still, as Si₃N₄'s was at 100 K.", "cautions": ["Some of these results are doubtful; see the notes after them."], "at_300_k_w_per_m_k": 1.11, "along_x_y_and_z_at_300_k_w_per_m_k": [1.04, 1.11, 1.17], "by_temperature_w_per_m_k": {"100 K": 0.446, "150 K": 0.691, "200 K": 0.875, "250 K": 1.01, "300 K": 1.11, "400 K": 1.23, "500 K": 1.31, "600 K": 1.35}, "notes_on_the_results": {"cautions": ["In this cell, halving or doubling the Gaussian changes the value at 100 K by 12%."]}}, "dielectric_response": {"method": "Perturbation theory in r²SCAN+rVV10 by our DFT code, on a shifted 2×2×2 mesh, with the ions' part from the harmonic modes at Γ. One soft mode can dominate that part in a cell.", "known_error": "These weren't themselves checked against measurements. In 356 oxide cells both constants were a median 2% above those of a method in VASP, whose static constant erred by about 25% against measured oxides. That one was 1.6 to 1.8 times too high for five of nine films with much La or Zr, and only 0.4 to 0.6 of the four highest measured constants, those of Nb₂O₅, SrTa₂O₆, LaLuO₃ and a bismuth borate.", "electronic_dielectric_constant": 3.74, "static_dielectric_constant": 10.3, "mean_born_charges_e": {"Al": 2.61, "B": 2.02, "N": -2.38, "O": -2.12, "Y": 3.65}}, "run_times": ["r²SCAN+rVV10 relaxation, perturbation theory with a field and Allen–Feldman sums in our DFT code (97 atoms): 350 s on 16 vCPUs (AMD EPYC)."]}